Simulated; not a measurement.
{"formula": "Nd3Si2O8Cl", "space_group": "Pnma", "property": "orbital make-up of the electronic states", "method": {"name": "r²SCAN, with Löwdin's projections of the states", "program": "our DFT code", "known_error": "In our tests on 61 crystals, our DFT code and VASP agreed within 0.05 eV on a centre and 1 point on a share nine times in ten, but another choice of orbitals often changes a share by 10 to 60% of itself, and typically moves a centre by 0.1 eV, or by 0.3 for an early metal's d and 0.7 for a metal's p."}, "notes": ["Our DFT code projects the states on free atoms' orbitals, made orthogonal by Löwdin's method, and our own script averages over energy, so counts and shares are approximate.", "A shell's centre is the mean energy of the middle 80% of its filled states, over all its element's atoms, and its marks are the means around their 10% and 90% points. Its count includes its share of the bonds, so a formally empty shell has one too.", "What a shell has below the lowest energy that is counted, as in the 2s bands of N, O and F, is left out, so its count can be short.", "Energies are from the valence-band top, and states are counted down to −12 eV. A shell may have gaps between its marks, so its centre is a mean and needn't be a level. Weight in a distant band can pull a mark far out, and the centre too.", "The shares of the highest filled and the lowest empty state are means over any states that are degenerate with them. Those within 0.3 eV can differ, since a flatter band nearby can outweigh that state.", "The rest of the states lies in shells that aren't named, such as most elements' outer s, or in no orbital, as between the atoms. Most metals' empty p shells aren't projected on, so their neighbours' counts and shares take in part of that weight.", "The d shell of Nd is wide enough to take in part of the neighbours' states, so its weight in the filled states can be too high.", "The remaining notes are on the crystal's structure and ground state.", "Nd is calculated as trivalent, with its 4f electrons held in the core, so their moment and levels are left out. Its PAW file is pslibrary's, regenerated with an added f projector that was set by agreement with VASP.", "The gap in r²SCAN is usually too narrow, but the 4f levels that are left out, above all Pr's and Tb's, can really lie inside a wide gap, and make the real one narrower still."], "structure": {"cell": {"a": 7.132, "b": 18.228, "c": 6.329}, "sites": [["Nd", "4c", 0.1939, 0.25, 0.1182], ["Nd", "8d", 0.0232, 0.5912, 0.3739], ["Si", "8d", 0.0321, 0.6, 0.8785], ["O", "8d", 0.0172, 0.5313, 0.7178], ["O", "8d", 0.0448, 0.6736, 0.724], ["O", "8d", 0.152, 0.1185, 0.9726], ["O", "8d", 0.2022, 0.5954, 0.0465], ["Cl", "4c", 0.4425, 0.25, 0.7583]], "relaxed_in": "r²SCAN", "starting_structure": "a measured one from the Crystallography Open Database"}, "values": {"filled_shells": {"Nd 5d": {"electrons_per_atom": 1.2, "centre_eV": -2.78, "lower_mark_eV": -4.6, "upper_mark_eV": -1.1}, "Si 3p": {"electrons_per_atom": 0.9, "centre_eV": -3.75, "lower_mark_eV": -4.3, "upper_mark_eV": -2.1}, "O 2p": {"electrons_per_atom": 5.0, "centre_eV": -2.16, "lower_mark_eV": -4.6, "upper_mark_eV": -0.6}, "Cl 3p": {"electrons_per_atom": 5.4, "centre_eV": -2.41, "lower_mark_eV": -3.5, "upper_mark_eV": -1.2}}, "shares_within_0.3_eV_of_the_valence_band_top_percent": {"O 2p": 95, "Nd 5d": 1, "Cl 3p": 1, "the rest": 2}, "shares_within_0.3_eV_of_the_conduction_band_bottom_percent": {"Nd 5d": 76, "O 2p": 4, "Cl 3p": 1, "the rest": 18}, "shares_of_the_highest_filled_state_percent": {"O 2p": 95, "Cl 3p": 2, "Nd 5d": 1, "the rest": 2}, "shares_of_the_lowest_empty_state_percent": {"Nd 5d": 60, "O 2p": 2, "the rest": 38}}, "ground_state": {"method": "r²SCAN", "program": "our DFT code", "energy_above_hull_meV_per_atom": 0, "magnetic_order_without_4f_moments": "none"}, "run_times": {"this_property": ["Our DFT code, r²SCAN single point with density of states (56 atoms, 48 k-points, 216-point k-mesh for the density of states): 2.7 min on 16 vCPUs (AMD EPYC)."]}}